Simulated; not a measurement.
{"formula": "InRh5S8", "space_group": "F-43m", "property": "lattice thermal conductivity", "of": {"temperature_K": 300}, "method": {"name": "the phonons' Boltzmann equation with three-phonon, four-phonon and isotope scattering but none by electrons or spins, and wave-like tunnelling between branches, on forces from r²SCAN", "program": "The DFT code, phono3py 4.13 and FourPhonon 1.3, with our own scripts for the force constants", "known_error": "In our test on six metals, against the lattice's part in published calculations that have the electrons' scattering, three came within 15% and three were about 2 to 4 times too high, and four carbides and nitrides that we checked for their high values were 4 to 9 times too high."}, "notes": ["The crystal is taken as perfectly ordered, and any mixing of its elements on one kind of site, as in a solid solution, would usually lower the conductivity, and greatly if their masses differ widely.", "The conductivity is a mean over directions, for the perfect lattice as it is at 0 K, whether or not that survives to this temperature.", "The force constants were fitted to the forces in 56 randomly displaced supercells, without the long-range forces of Born charges, which need a gap.", "The forces are those of the ferromagnetic state that was calculated, at 0 K. Heat that the spins carry is left out, and so is their scattering of phonons. That scattering would lower the lattice's part, above all where the spins are disordered.", "In r²SCAN the crystal has no gap, or one of under 0.1 eV. Heat that electrons carry, which is most of a good metal's, is left out, and so is their scattering of phonons. In our test, InAs, InSb and black phosphorus, whose calculated gaps are under 0.1 eV, came within 13% of their measured conductivities. Cu, TiC and θ-TaN came within 15% of the lattice's part in published calculations that have that scattering, but W was 4 times as high. Al was about 2 to 3.5 times as high as published even without it. TiN, HfN, TaC and NbC, which were checked for their high values, were 4 to 9 times as high as published lattice parts.", "The strongest bonds set the cubic forces' share, which says little of a loosely held atom.", "The carriers' medians are weighted by the heat that each mode carries, and that of the free path needn't be the product of the other two. These medians follow whichever modes still carry the heat, so more scattering can raise them.", "Branches are counted from the lowest at each wavevector.", "The phonons' mesh has 729 wavevectors, and a listed mode's share of the heat is that of all its equivalent wavevectors together. The modes nearest Γ also stand for the longer waves that the mesh misses, so their shares, and those of the lowest frequencies, depend on the mesh.", "Tunnelling between branches is in the conductivity, and is left out of the shares of the heat and of the medians.", "An element's sites are numbered in the order in which the structure lists them.", "The heat capacity and the diffusivity too are the vibrations' alone.", "The supercells' electrons are smeared by 0.2 eV, which weakens any anomaly that comes from the Fermi surface.", "Wavevectors q are in the reciprocal axes of the conventional cell.", "The remaining notes are on the crystal's structure and ground state.", "r²SCAN can give a metal moments that are too large, or that the real one lacks, and can choose the wrong order."], "caution": "Some of these results are doubtful; see the notes after them.", "structure": {"cell": {"a": 10.049}, "sites": [["In", "4a", 0, 0, 0], ["Rh", "4c", 0.25, 0.25, 0.25], ["Rh", "16e", 0.6226, 0.6226, 0.6226], ["S", "16e", 0.3865, 0.3865, 0.3865], ["S", "16e", 0.8586, 0.8586, 0.8586]], "relaxed_in": "r²SCAN", "starting_structure": "a calculated one from the Alexandria database"}, "values": {"conductivity_W_per_m_K": 4.1, "isotopically_pure_conductivity_W_per_m_K": 4.1, "conductivity_in_100_nm_grains_W_per_m_K": 2.9, "frequency_below_which_heat_is_carried_in_100_nm_grains_cm-1": {"50%": 66, "90%": 172}, "percent_of_heat_by_the_lowest_three_branches_in_100_nm_grains": 67, "lattice_thermal_diffusivity_mm2_per_s": 2.0, "isochoric_heat_capacity_MJ_per_m3_K": 2.03, "heat_carriers": {"median_free_path_nm": 25, "median_speed_km_per_s": 2.4, "median_lifetime_ps": 8.6, "percent_of_heat_capacity_that_carries_half_the_heat": 1.5}, "frequency_below_which_heat_is_carried_cm-1": {"50%": 58, "90%": 161}, "percent_of_heat_by_frequency_cm-1": {"0 to 20": 9, "20 to 40": 23, "40 to 60": 22, "60 to 80": 16, "80 to 100": 6, "100 to 120": 4, "120 to 140": 4, "140 to 160": 4, "160 to 180": 6, "180 to 200": 2, "over 200": 3}, "percent_of_heat_by_branch": {"1": 18, "2": 27, "3": 30, "4": 1, "5": 3, "6": 1, "7 to 42": 20}, "modes_that_carry_the_most_heat": [{"branch": 3, "at": "q = (1/9, 1/9, 1/9)", "equivalent_wavevectors": 8, "frequency_cm-1": 33, "speed_km_per_s": 5.1, "lifetime_ps": 43, "percent_of_heat": 9.3}, {"branch": 3, "at": "q = (1/3, 1/9, 1/9)", "equivalent_wavevectors": 24, "frequency_cm-1": 59, "speed_km_per_s": 4.6, "lifetime_ps": 12, "percent_of_heat": 4.4}, {"branch": 3, "at": "q = (2/9, 2/9, 0)", "equivalent_wavevectors": 12, "frequency_cm-1": 52, "speed_km_per_s": 4.7, "lifetime_ps": 16, "percent_of_heat": 3.5}, {"branch": 2, "at": "q = (2/9, 0, 0)", "equivalent_wavevectors": 6, "frequency_cm-1": 18, "speed_km_per_s": 2.4, "lifetime_ps": 89, "percent_of_heat": 3.1}, {"branch": 1, "at": "q = (2/9, 0, 0)", "equivalent_wavevectors": 6, "frequency_cm-1": 18, "speed_km_per_s": 2.4, "lifetime_ps": 89, "percent_of_heat": 3.1}, {"branch": 3, "at": "q = (2/9, 0, 0)", "equivalent_wavevectors": 6, "frequency_cm-1": 35, "speed_km_per_s": 4.7, "lifetime_ps": 18, "percent_of_heat": 2.4}, {"branch": 3, "at": "q = (1/3, 1/3, 1/9)", "equivalent_wavevectors": 24, "frequency_cm-1": 77, "speed_km_per_s": 3.9, "lifetime_ps": 8.8, "percent_of_heat": 2.2}, {"branch": 2, "at": "q = (2/9, 2/9, 0)", "equivalent_wavevectors": 12, "frequency_cm-1": 26, "speed_km_per_s": 2.5, "lifetime_ps": 34, "percent_of_heat": 2.2}], "heat_capacity_weighted_anharmonic_linewidth_percent_of_frequency": 0.99, "cubic_forces_at_classical_thermal_displacements_percent_of_harmonic": 17, "four_phonon_percent_of_heat_carrying_phonons_scattering": 3, "tunnelling_percent_of_conductivity": 5}, "ground_state": {"method": "r²SCAN", "program": "dft", "energy_above_hull_meV_per_atom": 57, "magnetic_order": "ferromagnetic"}, "notes_on_the_results": {"notes": ["The conductivity would be 3% higher without four-phonon scattering, and unchanged in the relaxation-time approximation.", "Our own correction for the longest sound waves, which phono3py's mesh samples poorly, gives 10% of the conductivity.", "The grains' walls are taken to scatter every phonon. The conductivity in grains includes 0.20 W/(m K) of tunnelling, which was calculated again with the walls' scattering added to the modes' widths.", "Tunnelling isn't calculated again for the mean values without four-phonon scattering and with one isotope of each element, but is held at 0.20 W/(m K).", "By the fitted force constants, the lowest optical mode at Γ is 101 cm⁻¹, with 60% of its kinetic energy on In and 30% on Rh (27% on Rh1); and the lowest mode of the waves that double the cell, at L, is 49 cm⁻¹, moving the atoms mostly across the wavevector, with 49% of its kinetic energy on Rh (44% on Rh2), 32% on S (17% on S2 and 15% on S1) and 19% on In. A mode can be low because its atoms are heavy, so these shares needn't show which atom is held most loosely. But a separate calculation by frozen waves gave 37 cm⁻¹ for the lowest mode of the waves that double the cell. So at least one of the two calculations is off there, and the conductivity may be too.", "The fitted force constants give no imaginary phonon.", "Its harmonic spectrum, by frozen waves, leaves it unsettled whether any mode is imaginary. The lowest came out at 8i cm⁻¹ at q = (1/4, 1/4, 0).", "The remaining notes are on the crystal's structure and ground state.", "A distortion to a lower symmetry strains the crystal by up to 1.9% and shifts atoms by up to 0.08 Å, which is averaged out in the structure that is given.", "The ground state's bands, in r²SCAN, touch or overlap only slightly, and that functional can close a real gap.", "The ground state leaves out spin–orbit coupling, which is strong on Rh, and can change or remove the moments, and with them the order and any gap."]}, "run_times": {"this_property": ["Drawing of randomly displaced supercells: 1 s on 4 vCPUs (AMD EPYC).", "r²SCAN single point, 60 runs (spin-polarised): from 28 s (42 atoms, 24 k-points) to 8.3 min (70 atoms, 50 k-points) on 16 vCPUs, summing to 1.8 h.", "phono3py and FourPhonon, phonon Boltzmann transport with three-phonon scattering and randomly sampled four-phonon processes, after a fit of force constants to given forces (14 atoms, 729 three-phonon q-points): 76 s on 16 vCPUs (Intel Xeon).", "Together these used 28 vCPU-hours."]}}